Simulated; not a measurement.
{"material": "amorphous SiO₂/largely crystalline HfO₂ with an oxide layer of 50% Gd and 50% Tm", "family": "dipole layers between amorphous silica and largely crystalline hafnia", "design": {"dopant": "Tm", "codopant": "Gd", "share": 50}, "added_cations_1e14_per_cm2": {"Gd": 3.63, "Tm": 3.63}, "method": "Learned potentials made this structure. NEP89 quenched the two films, and PET-MAD relaxed them, and then, with every mass set to 25 u, melted the middle of the stack at 5000 K, held it at 3200 K for 4.5 ps, cooled it to 1400 K in 9 ps and then to 100 K, and relaxed it. r²SCAN in VASP at 420 eV (PAW, Γ point, dipole correction) then relaxed it for up to 12 steps, towards 0.12 eV/Å. Atoms tagged 0 stayed where the potentials put them, and those tagged 2 moved as one body. A threshold shift is the vacuum step of a blank, which is the same stack with a layer of HfO₂, less this stack's. The learned potential is poor for open 4f shells, so it melted Y in place of Gd, and only the DFT relaxation tells the two apart. There Gd is trivalent, with its 4f electrons held in the core, so their levels are left out of the gap. The learned potential is poor for open 4f shells, so it melted Lu in place of Tm, and only the DFT relaxation tells the two apart. There Tm is trivalent, with its 4f electrons held in the core, so their levels are left out of the gap. Our DFT code has no PAW file of Eu, Gd or Yb with 4f in the core, so VASP calculated these cells. The undoped ones are our DFT code's.", "check_against_measurements": "This method missed its check: for six elements, differences between mean shifts were 0.32 V off, where 0.25 was allowed and predicting no change gives 0.44. That supports a large change's direction, and not its size. The other quantities are unchecked. Measured with Gd alone, in other stacks: about −0.35 V from a cap of unknown dose, though +0.11 V without the gate's silicon overlayer (Caraveo-Frescas et al., Applied Physics Letters, 2012). No measured shift was compared for Tm.", "limits": "There is no silicon channel, gate metal or fixed charge, and the layer was put at the interface by hand. The potentials have no explicit long-range electrostatics. PET-MAD's energies favour large dipoles more than r²SCAN's do, so it probably exaggerates differences between layers. The slab's free faces can set its gap. The melt's height is fixed by an assumed volume for each oxide, which the added thickness mostly repeats.", "note": "This is one small glass. Its step scatters from glass to glass by 0.6 to 1.2 V, depending on the layer, so only the mean of many is a prediction. A state's shares are of its weight inside VASP's PAW spheres, and another division would give other shares.", "caution": "Some of these results are doubtful; see the notes after them.", "zero_of_the_shifts": "The blank only adds HfO₂ to HfO₂, which should shift nothing, yet its vacuum step lies 0.26 ± 0.05 V from that of the stack with no layer, for an unknown cause. So the zero of these shifts is unsure by about that much, and those from the blank were mostly more negative than the measured ones.", "threshold_shift_of_all_cells_V": {"mean": -0.281, "standard_error": 0.082, "cells": 128, "mean_from_the_stack_with_no_layer": -0.016}, "r2SCAN": {"vacuum_step_hafnia_less_silica_eV": 0.513, "slab_gap_eV": 3.113, "highest_filled_state_shares": {"O": 0.95, "Si": 0.0, "Hf": 0.05, "Tm": 0.0, "Gd": 0.0}, "lowest_empty_state_shares": {"O": 0.59, "Si": 0.37, "Hf": 0.01, "Tm": 0.02, "Gd": 0.01}, "threshold_shift_V": -1.901, "largest_force_left_eV_per_angstrom": 0.381, "dopants": {"Gd": {"effective_coordination_number": 5.05, "oxygen_bond_angstrom": 2.278, "share_of_its_oxygens_on_Si": 0.56, "share_of_its_oxygens_on_Hf": 0.5}, "Tm": {"effective_coordination_number": 4.98, "oxygen_bond_angstrom": 2.208, "share_of_its_oxygens_on_Si": 0.59, "share_of_its_oxygens_on_Hf": 0.47}}, "Si_O_Si_bridges": 39, "oxygens_on_one_Si": 17, "O_O_bonds": 0}, "structure_from_the_learned_potentials": {"cell_angstrom": [10.5, 10.5, 29.0], "elements": "O O O Si O O Si Si O O O O O O Si O O Si Si O O O Si O O Si Si Si Si O O O Si Si O O O O O O O O O Si O Si O O O O O O Si Si Si O Si O Si O Si O O Si O Si Si O O O O O O O Hf O O O Hf O O O Hf O O O O Hf Hf Hf O Hf Hf Hf O Hf Hf O Hf O Hf Hf O O O Hf Hf O O O O O Hf O O O Hf O O O Hf Hf O Hf O Hf Hf O O O O O O O O O Hf O O O O O O O Tm O Gd Gd Tm Tm O O O Gd O O O O O O O Tm O Gd", "tags": "00101011101100111000011000001111010101111000110011001100011111110000110021212221121112122211212111211121221221111212221222212111111222112222121211111111111111111111", "positions_angstrom": [[1.993, 1.491, 8.725], [4.124, 2.274, 7.328], [1.398, 10.122, 13.467], [9.264, 4.665, 5.803], [9.554, 1.983, 11.992], [5.684, 2.677, 5.296], [4.846, 10.135, 9.335], [2.845, 5.157, 10.101], [4.338, 0.939, 10.038], [8.797, 4.752, 7.358], [5.695, 4.527, 11.461], [1.45, 5.757, 9.468], [2.145, 7.383, 7.788], [10.11, 0.345, 8.48], [5.779, 5.472, 10.111], [8.751, 8.73, 9.732], [3.219, 3.629, 9.615], [0.971, 0.713, 7.717], [4.201, 2.12, 5.722], [4.209, 0.537, 5.36], [8.827, 8.846, 5.813], [3.908, 4.895, 14.164], [8.746, 10.172, 9.034], [0.707, 1.694, 6.434], [6.186, 9.282, 5.792], [2.077, 8.446, 6.555], [9.853, 7.606, 6.123], [4.667, 9.713, 6.18], [3.695, 1.097, 11.648], [4.048, 10.212, 15.302], [8.666, 3.252, 9.656], [6.622, 4.715, 8.939], [0.854, 7.152, 8.752], [8.493, 2.096, 10.795], [7.365, 2.613, 7.427], [4.262, 5.904, 9.682], [4.688, 10.034, 7.769], [5.768, 8.321, 14.913], [1.252, 4.107, 13.531], [0.724, 8.21, 9.946], [10.107, 8.037, 14.127], [10.065, 7.369, 7.749], [2.804, 2.816, 5.149], [7.881, 3.848, 8.345], [3.95, 10.138, 12.234], [5.919, 3.154, 12.29], [1.689, 9.894, 7.16], [1.978, 3.761, 7.426], [6.212, 5.392, 15.98], [6.569, 6.779, 10.62], [3.549, 8.567, 5.88], [7.71, 10.076, 7.816], [5.612, 9.806, 15.662], [2.532, 5.132, 13.333], [2.926, 2.761, 8.295], [8.186, 3.61, 5.13], [1.425, 3.113, 6.04], [5.404, 8.942, 10.149], [10.45, 9.458, 13.422], [4.819, 7.422, 12.486], [5.943, 8.029, 11.483], [7.108, 2.247, 11.66], [2.232, 1.672, 11.684], [9.832, 8.194, 10.83], [9.304, 6.249, 5.387], [7.235, 2.443, 5.805], [7.643, 9.903, 6.206], [7.726, 0.898, 5.514], [8.126, 0.715, 10.066], [2.743, 5.191, 11.709], [0.268, 4.088, 5.47], [0.856, 7.983, 5.571], [8.288, 4.904, 23.817], [6.91, 8.921, 19.725], [1.744, 3.151, 23.441], [9.648, 1.417, 20.262], [8.286, 1.404, 23.813], [0.273, 10.152, 22.056], [9.659, 8.401, 22.342], [1.036, 10.123, 17.988], [4.182, 8.664, 20.145], [0.271, 3.153, 22.054], [7.753, 8.645, 14.225], [8.34, 8.235, 16.137], [1.802, 4.237, 19.235], [2.996, 10.159, 21.858], [8.425, 6.364, 18.631], [1.745, 10.152, 23.443], [1.745, 6.65, 23.437], [6.996, 6.651, 23.445], [4.228, 1.15, 20.231], [3.37, 3.026, 19.632], [4.411, 8.404, 22.34], [2.297, 10.118, 19.709], [3.039, 8.404, 23.809], [8.445, 10.427, 19.65], [7.166, 7.015, 19.944], [9.467, 8.373, 20.229], [6.992, 3.151, 23.442], [3.513, 10.348, 18.158], [0.194, 3.108, 19.58], [10.071, 9.163, 16.742], [0.596, 1.402, 23.869], [6.864, 0.996, 19.431], [3.039, 4.901, 23.808], [9.659, 1.402, 22.342], [0.395, 3.449, 15.994], [5.848, 8.405, 23.87], [5.521, 3.15, 22.052], [6.768, 0.109, 14.789], [4.159, 4.861, 20.265], [4.171, 2.957, 17.866], [2.383, 0.13, 16.5], [2.997, 6.653, 21.854], [5.565, 6.565, 19.022], [5.523, 6.653, 22.055], [4.406, 1.401, 22.342], [0.598, 4.904, 23.867], [9.63, 6.77, 11.488], [8.247, 10.152, 21.858], [6.994, 10.152, 23.442], [9.657, 4.902, 22.342], [8.289, 8.402, 23.815], [3.6, 6.718, 19.534], [0.598, 8.399, 23.868], [10.472, 6.839, 19.526], [5.404, 10.237, 19.14], [10.079, 3.116, 17.724], [1.74, 1.637, 19.713], [9.617, 2.733, 14.589], [7.073, 8.809, 12.302], [8.245, 6.652, 21.859], [0.273, 6.651, 22.048], [5.847, 4.902, 23.867], [5.868, 9.87, 17.222], [1.948, 6.608, 13.836], [4.41, 4.902, 22.338], [5.845, 1.401, 23.868], [2.992, 3.147, 21.855], [3.038, 1.403, 23.818], [1.487, 1.674, 15.556], [8.243, 3.155, 21.858], [9.969, 4.961, 20.246], [5.525, 10.153, 22.049], [8.145, 6.165, 16.494], [4.643, 2.215, 12.359], [3.312, 8.77, 13.668], [4.212, 4.659, 16.667], [5.907, 5.725, 13.939], [8.022, 1.703, 13.876], [8.946, 10.299, 17.767], [1.727, 7.879, 19.692], [9.981, 9.413, 11.878], [1.538, 6.611, 16.175], [6.559, 3.54, 13.718], [1.637, 8.917, 15.794], [0.031, 7.398, 17.567], [7.888, 6.558, 14.028], [9.293, 10.329, 14.226], [10.029, 5.383, 15.652], [2.059, 4.517, 16.181], [0.885, 1.908, 13.234], [3.231, 6.479, 17.589], [9.988, 5.922, 13.433]]}, "structure_after_r2SCAN": {"cell_angstrom": [10.5, 10.5, 29.0], "elements": "O O O Si O O Si Si O O O O O O Si O O Si Si O O O Si O O Si Si Si Si O O O Si Si O O O O O O O O O Si O Si O O O O O O Si Si Si O Si O Si O Si O O Si O Si Si O O O O O O O Hf O O O Hf O O O Hf O O O O Hf Hf Hf O Hf Hf Hf O Hf Hf O Hf O Hf Hf O O O Hf Hf O O O O O Hf O O O Hf O O O Hf Hf O Hf O Hf Hf O O O O O O O O O Hf O O O O O O O Tm O Gd Gd Tm Tm O O O Gd O O O O O O O Tm O Gd", "tags": "00101011101100111000011000001111010101111000110011001100011111110000110021212221121112122211212111211121221221111212221222212111111222112222121211111111111111111111", "positions_angstrom": [[1.993, 1.491, 8.725], [4.124, 2.274, 7.328], [1.271, 10.407, 13.495], [9.264, 4.665, 5.803], [9.483, 2.093, 12.006], [5.684, 2.677, 5.296], [4.785, 10.245, 9.331], [2.842, 5.2, 10.071], [4.286, 1.096, 9.962], [8.797, 4.752, 7.358], [5.648, 4.629, 11.369], [1.421, 5.751, 9.44], [2.145, 7.383, 7.788], [10.11, 0.345, 8.48], [5.758, 5.558, 10.02], [8.757, 8.783, 9.725], [3.221, 3.662, 9.598], [0.971, 0.713, 7.717], [4.201, 2.12, 5.722], [4.209, 0.537, 5.36], [8.827, 8.846, 5.813], [3.78, 5.129, 14.15], [8.73, 10.218, 9.039], [0.707, 1.694, 6.434], [6.186, 9.282, 5.792], [2.077, 8.446, 6.555], [9.853, 7.606, 6.123], [4.667, 9.713, 6.18], [3.591, 1.272, 11.568], [3.811, 10.562, 15.222], [8.677, 3.296, 9.65], [6.62, 4.746, 8.891], [0.854, 7.152, 8.752], [8.448, 2.155, 10.794], [7.365, 2.613, 7.427], [4.238, 5.948, 9.571], [4.688, 10.034, 7.769], [5.522, 8.712, 14.822], [1.129, 4.412, 13.463], [0.744, 8.244, 9.92], [10.028, 8.185, 14.067], [10.065, 7.369, 7.749], [2.804, 2.816, 5.149], [7.881, 3.848, 8.345], [3.788, 10.272, 12.068], [5.848, 3.275, 12.217], [1.689, 9.894, 7.16], [1.978, 3.761, 7.426], [6.05, 5.744, 15.944], [6.536, 6.883, 10.512], [3.549, 8.567, 5.88], [7.71, 10.076, 7.816], [5.386, 10.192, 15.604], [2.435, 5.4, 13.283], [2.926, 2.761, 8.295], [8.186, 3.61, 5.13], [1.425, 3.113, 6.04], [5.338, 9.056, 10.141], [10.369, 9.635, 13.418], [4.843, 7.538, 12.439], [5.946, 8.131, 11.412], [7.045, 2.362, 11.608], [2.151, 1.904, 11.642], [9.853, 8.276, 10.814], [9.304, 6.249, 5.387], [7.235, 2.443, 5.805], [7.643, 9.903, 6.206], [7.726, 0.898, 5.514], [8.103, 0.781, 10.047], [2.759, 5.332, 11.668], [0.268, 4.088, 5.47], [0.856, 7.983, 5.571], [7.871, 5.473, 23.747], [6.522, 9.472, 19.713], [1.327, 3.72, 23.371], [9.243, 1.969, 20.197], [7.869, 1.973, 23.742], [-0.145, 10.721, 21.985], [9.242, 8.97, 22.272], [0.755, 10.629, 17.937], [3.782, 9.24, 20.077], [-0.147, 3.722, 21.983], [7.546, 8.917, 14.185], [8.135, 8.609, 16.048], [1.419, 4.742, 19.122], [2.578, 10.728, 21.787], [8.019, 6.91, 18.655], [1.328, 10.721, 23.373], [1.328, 7.219, 23.366], [6.578, 7.22, 23.374], [3.823, 1.673, 20.159], [2.986, 3.592, 19.611], [3.994, 8.973, 22.269], [1.987, 10.743, 19.649], [2.622, 8.973, 23.739], [8.07, 10.954, 19.604], [6.714, 7.565, 19.906], [9.1, 8.953, 20.174], [6.574, 3.72, 23.371], [3.209, 10.924, 18.066], [-0.181, 3.629, 19.536], [9.8, 9.589, 16.792], [0.179, 1.972, 23.799], [6.504, 1.523, 19.292], [2.622, 5.47, 23.737], [9.241, 1.971, 22.271], [0.226, 3.808, 16.004], [5.43, 8.974, 23.799], [5.104, 3.72, 21.981], [6.587, 0.434, 14.734], [3.745, 5.439, 20.203], [3.891, 3.508, 17.913], [2.125, 0.485, 16.406], [2.58, 7.222, 21.783], [5.15, 7.142, 18.926], [5.106, 7.222, 21.984], [3.989, 1.97, 22.271], [0.181, 5.474, 23.797], [9.599, 6.839, 11.412], [7.829, 10.721, 21.788], [6.577, 10.721, 23.371], [9.24, 5.471, 22.272], [7.872, 8.971, 23.745], [3.194, 7.291, 19.481], [0.181, 8.968, 23.798], [10.083, 7.376, 19.533], [5.051, 10.773, 19.061], [9.766, 3.554, 17.668], [1.36, 2.184, 19.692], [9.5, 3.09, 14.525], [7.051, 8.987, 12.191], [7.828, 7.221, 21.789], [-0.144, 7.22, 21.977], [5.429, 5.471, 23.796], [5.577, 10.258, 17.171], [1.916, 6.912, 13.732], [3.993, 5.471, 22.267], [5.428, 1.97, 23.798], [2.575, 3.716, 21.784], [2.62, 1.972, 23.747], [1.317, 2.067, 15.494], [7.826, 3.724, 21.787], [9.603, 5.485, 20.186], [5.108, 10.722, 21.978], [7.944, 6.541, 16.537], [4.587, 2.325, 12.311], [3.311, 8.938, 13.621], [4.007, 5.207, 16.719], [5.8, 5.843, 13.882], [7.949, 1.944, 13.87], [8.627, 10.726, 17.748], [1.347, 8.364, 19.636], [10.019, 9.506, 11.836], [1.194, 7.012, 16.085], [6.47, 3.712, 13.641], [1.248, 9.312, 15.827], [-0.326, 7.786, 17.558], [7.691, 6.862, 13.998], [9.136, 10.506, 14.144], [9.793, 5.68, 15.679], [1.85, 4.91, 16.136], [0.822, 2.176, 13.239], [2.853, 7.007, 17.544], [9.757, 6.052, 13.416]]}, "notes_on_the_results": {"known_limit": "Where our DFT code holds a lanthanide's 4f shell in the core, it uses pslibrary's PAW files with an added f projector. That projector was set by agreement with VASP, so a repeat in VASP isn't wholly independent. "}, "run_times": ["melt and quench of 2 cells with the learned potential PET-MAD, 64 runs (164 atoms): 3,252 to 5,712 s each on 4 vCPUs (AMD EPYC, Intel Xeon).", "r²SCAN relaxation in VASP, 128 runs (164 atoms): 1,380 to 11,804 s each on 16 vCPUs (AMD EPYC, Intel Xeon).", "HSE06 single point in VASP, 4 runs (164 atoms): 1,364 to 2,276 s each on 16 vCPUs (AMD EPYC)."]}